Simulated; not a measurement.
{"property": "XPS core-level shifts at a defect", "host": "wurtzite GaN", "formula": "GaN", "space_group": "P6_3mc", "defect": "As on a site of N next to an interstitial Ga", "symbol": "As_N–Ga_i(+1)", "charge": 1, "series": ["Core-level shifts of As in wurtzite GaN", "Core-level shifts of the host's atoms around a guest on a site of N next to an interstitial Ga in wurtzite GaN"], "method": "Every value is calculated by DFT, and not measured, in the plane-wave PAW program VASP 6.6.1. The cell has 156 sites, on a lattice from r²SCAN in our DFT code, with one mean-value k-point, a cutoff of 410 eV, a finer grid for the density than usual and the PAW files As_GW, Ga_d_GW and N. The start is the lowest state of this charge in an earlier search of many sites, shapes and spins, in r²SCAN and HSE06. Its relaxation is in the meta-GGA r²SCAN, as a closed shell. That state's bonds, charges and core levels are used to choose at most three atoms, within 5.5 Å of the defect. On that structure, r²SCAN, the screened hybrid HSE06 and the GGA PBEsol give each one's binding energy as the difference of two total energies (ΔSCF), without and with a whole core hole. Its electron leaves the cell, the valence electrons relax, and the atoms and the other core electrons are held. The hole has no spin, and there is no spin–orbit coupling. Such an energy holds a constant of the PAW file, so only its shift is given, from a reference in the same supercell. Our own code aligns each cell with the perfect one by its far atoms' core levels, and takes out the potential of a charged defect's images, as Kumagai and Oba's point charges (Phys. Rev. B 89, 195205) in the crystal's calculated static permittivity. Bader charges are from critic2, with the smooth valence density summed in the whole density's basins, so they can differ from all-electron ones. The warm-ups start from neutral atoms' density, which in a charged cell draws a harmless warning from VASP's mixer (BRMIX).", "definitions": "A positive shift is to a higher binding energy. It's that between two peaks of one sample, with one Fermi level, in the limit of few defects. A defect that moves the Fermi level also moves all the peaks together, which isn't counted. A charged defect's own potential is counted, with no screening by free carriers or by a nearby defect of the other sign. The initial-state part is from the Kohn–Sham core level in the ground state, and the screening part is the rest, which is negative where the electrons screen the hole better than at the reference. The final state is the one that an SCF with a closed shell reached, and there are no satellites, widths or intensities. Few atoms lie beside a dilute defect, so a shift doesn't show that its peak could be seen. A small v is a vacancy.", "lab_check": "This method missed its lab check, whose mark was a mean miss of 25%. On 36 shifts of a host's atom with one or two known bonds changed, r²SCAN's mean miss was 0.63 eV, or 56% of the measured shifts' mean size (59% in HSE06 and 52% in PBEsol). Of the 34 that were measured at 0.3 eV or more, it gave 33 the right sign and 1 almost no shift, but it gave the smaller shift of Si–H in silicon the wrong sign. All are lines of O, C, Si, Ge or As, so no metal's line was checked, and none was measured at a lone defect in a bulk crystal. They are of the same bond at a surface, at an interface or in a film, where its strain, screening and charge differ. Our shift was too large in 13 of the 14 where our defect was charged (mostly O–H), and too small in 15 of the 22 where it was neutral. On 6 shifts between two forms of a guest, mostly in heavily doped or implanted samples, r²SCAN's mean miss was 2.55 eV (89%), with every sign right. Most of that miss is from two shifts in SiO₂ between forms of opposite charge, which it made about 2.5 times too large.", "known_error": "In our tests in r²SCAN, a cell about twice as large moved 35 shifts at 16 charged defects by a mean 0.02 eV (1.5% of their mean size) and at most 0.08, and 12 shifts at 6 neutral ones by a mean 0.04 eV (6%) and at most 0.15, at a deep defect in silicon. A cutoff of 600 eV with harder PAW files for the light elements moved 20 shifts by a mean 0.01 eV (0.7%). Like atoms' core levels in the perfect cells differ by up to 0.04 eV, and mostly by under 0.01, so a shift of under 0.1 eV means little. Searching 61 defects again, with three times the random moves, found a lower state at 7 of their 183 stable charges (4%).", "notes": ["This PAW file for As freezes the shallow 3d shell that holds the hole, which can put its shifts off, above all beside O or F. "], "lines": [{"line": "As 3d", "atom": "As1", "which": "the defect's own As", "neighbours_in_r²SCAN": "5 Ga at 2.30 to 2.43 Å", "Bader_charge_in_r²SCAN_e": -1.01, "against": "the line of As_Ga(+2) in the same crystal", "shift_eV": {"r²SCAN": -4.18, "HSE06": -4.22, "PBEsol": -3.85}, "agreement_between_methods": "The three methods agree on the sign. They span 0.37 eV, or 9% of their mean size.", "parts_in_r²SCAN_eV": {"initial_state": -4.14, "screening": -0.04}, "alignment_and_images_included_in_r²SCAN_eV": -0.19, "reference_sites_in_r²SCAN": [{"neighbours": "4 N at 1.83 to 1.84 Å", "Bader_charge_e": 2.1}]}, {"line": "Ga 2p", "atom": "Ga2", "which": "part of the defect itself, on no site of Ga's own or sharing one", "neighbours_in_r²SCAN": "2 N at 1.96 to 1.97 Å, 3 Ga at 2.15 to 2.67 Å and 1 As at 2.43 Å", "Bader_charge_in_r²SCAN_e": 1.01, "against": "the line of Ga in the perfect crystal", "shift_eV": {"r²SCAN": 0.41, "HSE06": 0.44, "PBEsol": 0.39}, "agreement_between_methods": "The three methods agree on the sign. They span 0.05 eV, or 12% of their mean size.", "parts_in_r²SCAN_eV": {"initial_state": 0.97, "screening": -0.56}, "alignment_and_images_included_in_r²SCAN_eV": 0.49, "reference_sites_in_r²SCAN": [{"neighbours": "4 N at 1.95 Å", "Bader_charge_e": 1.61}]}, {"line": "N 1s", "atom": "N10", "which": "of the N at and around the defect, the one with the largest initial-state shift, which is on or near a site of its own, 2.8 Å from the nearest part of the defect", "neighbours_in_r²SCAN": "4 Ga at 1.97 Å", "Bader_charge_in_r²SCAN_e": -1.62, "against": "the line of N in the perfect crystal", "shift_eV": {"r²SCAN": 0.45, "HSE06": 0.47, "PBEsol": 0.44}, "agreement_between_methods": "The three methods agree on the sign. They span 0.03 eV, or 7% of their mean size.", "parts_in_r²SCAN_eV": {"initial_state": 0.57, "screening": -0.12}, "alignment_and_images_included_in_r²SCAN_eV": 0.47, "reference_sites_in_r²SCAN": [{"neighbours": "4 Ga at 1.95 Å", "Bader_charge_e": -1.61}]}], "structure_in_r²SCAN": {"shape": "One As lies on a 4-fold site of N, with 5 Ga at 2.30 to 2.43 Å. One Ga lies between the sites, with 2 N at 1.96 to 1.97 Å, 3 Ga at 2.15 to 2.67 Å and 1 As at 2.43 Å. Those two atoms are 2.43 Å apart. Of the host's other atoms, these have drawn together: Ga–Ga from 3.18 to 2.65 Å. Of the host's other atoms, these have drawn apart: N–Ga from 1.95 to 3.07 Å and Ga–N from 1.95 to 3.05 Å.", "largest_force_eV_per_Å": 0.03, "triplet_above_the_closed_shell_at_this_structure_and_k_point_eV": 1.82, "nearest_and_most_shifted_atoms": {"columns": "atom, x, y and z (Å from the defect's middle), Bader charge (e), and initial-state shift (eV; As 3d, Ga 2p and N 1s) from its own site in the perfect crystal, or for one of the defect's own atoms from its reference", "rows": ["As1 -0.389 0.227 -1.127 -1.01 -4.14", "Ga2 0.389 -0.226 1.127 +1.01 +0.97", "N3 1.671 1.250 1.263 -1.59 -0.01", "N4 -0.260 -2.079 1.259 -1.60 -0.03", "Ga5 -1.054 0.587 2.505 +0.95 +1.01", "Ga6 -2.282 1.313 -0.409 +1.44 +0.57", "Ga7 -0.355 0.214 -3.460 +1.47 +0.68", "Ga8 -0.384 -2.077 -0.638 +1.44 +0.59", "Ga9 1.614 1.365 -0.636 +1.44 +0.59", "N10 2.792 -1.612 1.385 -1.62 +0.57", "Ga11 1.316 -2.720 2.077 +1.62 +0.33", "Ga12 3.023 0.218 2.081 +1.62 +0.33", "N13 -2.034 3.060 -1.192 -1.60 +0.34", "N14 -2.432 1.399 1.500 -1.60 +0.08", "Ga15 2.820 -1.622 -0.581 +1.62 +0.44", "N16 -1.992 1.156 -3.842 -1.60 +0.39", "N17 -3.552 -1.586 1.398 -1.61 +0.52"]}, "references": {"As_Ga(+2)": "One As lies on a 4-fold site of Ga, with 4 N at 1.83 to 1.84 Å."}, "primitive_cell_Å": ["3.1839 0.0000 0.0000", "-1.5920 2.7574 0.0000", "0.0000 0.0000 5.1846"], "supercell_matrix": [[3, -1, 1], [-2, -3, 2], [1, -2, -2]], "nearest_image_Å": 12.6}, "run_times": ["r²SCAN relaxation in VASP, with core levels and a triplet's single point, 2 runs (156 to 157 atoms): 820 to 1,882 s each on 16 vCPUs (AMD EPYC, Intel Xeon).", "r²SCAN relaxation of the perfect cell in VASP, with core levels (156 atoms): 701 s on 16 vCPUs (AMD EPYC).", "r²SCAN single point in VASP, and its Bader charges in critic2, 3 runs (156 to 157 atoms): 430 to 605 s each on 16 vCPUs (AMD EPYC).", "r²SCAN single points without a core hole and with each, in VASP, from a semilocal warm-up, 4 runs (156 to 157 atoms): 970 to 1,714 s each on 16 vCPUs (AMD EPYC, Intel Xeon).", "HSE06 single point without a core hole, in VASP, from a semilocal warm-up, 3 runs (156 to 157 atoms): 2,065 to 3,015 s each on 16 vCPUs (AMD EPYC).", "HSE06 single point with a core hole, in VASP, from a semilocal warm-up, 6 runs (156 to 157 atoms): 1,604 to 2,742 s each on 16 vCPUs (AMD EPYC, Intel Xeon).", "PBEsol single points without a core hole and with each, in VASP, from a semilocal warm-up, 4 runs (156 to 157 atoms): 443 to 1,119 s each on 16 vCPUs (AMD EPYC).", "PBEsol single point without a core hole, in VASP, from a semilocal warm-up (156 atoms): 181 s on 16 vCPUs (Intel Xeon)."]}